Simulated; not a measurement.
{"property": "capture of carriers at a defect's level", "host": "zinc-blende GaAs", "formula": "GaAs", "space_group": "F-43m", "defect": "Zr on a site of Ga", "symbol": "Zr_Ga", "level": "(+1/0)", "series": ["Capture at the levels of Zr_Ga in zinc-blende GaAs", "Capture at the (+1/0) level of Zr_Ga in zinc-blende GaAs, alone and with a neighbouring defect", "Capture at the (+1/0) level of defects on a site of Ga in zinc-blende GaAs", "Capture at the (+1/0) level of Zr on a cation's site, in several hosts"], "method": "Every value is calculated by DFT, and not measured, in our plane-wave PAW DFT code. Each is under its method's name: the screened hybrid HSE06; DD-r²SCAN, which is r²SCAN with a share of 1/ε∞ = 0.086 of unscreened exact exchange; the middle-range hybrid HISS; or plain r²SCAN, whose gap is too narrow. The cell has 216 sites, on r²SCAN's lattice, with one mean-value k-point and smooth cutoffs centred on 300 eV (HSE06 and HISS) and 360 eV (DD-r²SCAN and r²SCAN). The defect's runs and the band edges take large frozen cores for As. Each charge's start came from a search of many sites, shapes and spins in r²SCAN and HSE06. HSE06 relaxed those starts. To find two states that a downhill path joins, one charge's structure is then given the other charge and relaxed. Each method relaxed both states at those spins, and followed each along the line through the minima, with closed shells kept unpolarised. Lower electronic states were searched for at both minima's structures, and not at the other points. The points take a looser SCF tolerance than the default, which moved a test's energy by under 0.2 meV. Where the carrier leaves its orbital on the defect, the difference of the two curves is extended as a straight line. Levels have Kumagai and Oba's correction (Phys. Rev. B 89, 195205), and count from that method's own band edges. The ions beyond the cell are added, as a second vibration that a point charge displaces, to the relaxation energies, Huang–Rhys factors, light, barriers and cross-sections. Cross-sections follow Alkauskas, Yan and Van de Walle (Phys. Rev. B 90, 075202), on each method's anharmonic curves. All take HSE06's electron–phonon coupling with the bands within 26 meV of the edge, uncorrected for the cell's charge, and a point charge's Sommerfeld factor at HSE06's harmonic mean mass. That analysis is by our own code. There is no spin–orbit coupling, dispersion term, vibrational entropy or narrowing of the gap by vibrations.", "lab_check": {"result": "This kind missed most of the marks that were set before it was compared with measurements. Only its levels passed. The figures are HSE06's, mostly for Si, Ge and GaN, and no gate oxide or silicon nitride was checked.", "levels": "Passed in HSE06 and DD-r²SCAN, and missed in the other two. 55 of 57 were found, and missed by 0.13 eV on average (10% of the gap), and by up to 0.67. DD-r²SCAN's missed by 0.13, HISS's by 0.18 and r²SCAN's by 0.28. Differences within a host missed by 0.14 eV, which is 90% of their mean size, though those over 0.2 eV had the right sign in 93% of pairs. The only three in oxides (Ga₂O₃ and ZnO) were all about 0.4 eV too shallow (34 to 71% of their depth). HSE06's gaps of GaN and AlN are 8% too narrow, and the other hybrids' 5 to 16% too wide. Oxides' gaps may be further off.", "relaxation_energies": "Missed. 20 were too large by 0.17 eV on average (53% of the measured mean), as an offset and not a factor, and the other hybrids' were larger still. In GaN about 0.07 eV of that comes from how the measured ones are defined. Changes within a host were good to 28%, and those over 0.1 eV had the right sign in 96% of pairs. Ten phonon energies were 37% too low, largely as they leave out the ions beyond the cell.", "light": "Missed. All 16 energies were too low, by 0.45 eV on average (17%; DD-r²SCAN's missed by 12% and HISS's by 11%) and by up to 1.3 in ZnO, though changes over 0.2 eV within a host all had the right sign. Ten widths in GaN were within 11% on average, but their order was unreliable.", "cross_sections": "Missed badly. 30 of 44 got a value. The 16 that release under three times their relaxation energy were off by a median factor of 10, and by up to 10⁵. The other 14 were off by a median factor of about 6,000, and by up to 10¹⁰ or more, nearly all too low, as were all 7 at attractive centres.", "barriers": "Missed. The cross-sections' own had a value for only 11, which missed by 0.02 eV on average, or as much as their size. Of the 16 classical barriers on the curves, 8 were under 0.1 eV, and the rest were 0.12 to 2.3 eV. So a high barrier or a small cross-section here doesn't show that the real capture is slow."}, "known_error": "A random sample, of 69 levels of 25 defects, was repeated in HSE06 in a cell about twice as large, at one k-point. In gaps over 2 eV the levels moved by 0.3% of the gap on average, the relaxation energies by 1.5% of their mean and the barriers by 5% of theirs. In narrower gaps those were 1.3%, 7% and 27%, the last mostly in a few cases. Cross-sections typically moved under twofold, but at worst by over 10⁵ (in Ge). By the later, fuller set of those repeats, about one in nine distances between the minima, and one in seven Huang–Rhys factors, moved by 10% or more. Searching 26 crossings in all coordinates changed their barriers by about 20% of their mean, and lowered 5 by over 0.1 eV. In a small cell, VASP's HSE06 repeated 172 sums of the two relaxation energies to 0.3% of their mean in the wider gaps, and to 0.5% in the narrower. In one more it ended in another electronic state, and was 55% higher. A barrier that rests on an extended curve is rough. Searching 47 defects again, with three times the random moves, found a state that was over 0.1 eV lower at 5 of their 154 stable charges (3%), all in oxides.", "definitions": "Q is the mass-weighted distance along the straight line from the higher charge's minimum (x = 0) to the lower's (x = 1). A charge's relaxation energy is its energy at the other's structure above its own minimum. Its phonon energy is from the cell's curvature along Q about that minimum, and its Huang–Rhys factor counts the phonons in its relaxation. A barrier on the curves is the least classical energy at which the two states meet, with the carrier at its band's edge. Tunnelling or a crossing off the line can make a real activation energy far lower, and a repulsive centre's field adds to it. Marcus's is (released − λ)²/4λ, for the mean relaxation energy λ, where the two are within twofold. A capture is inverted if it releases more than the final charge's relaxation energy. Light's energies are vertical ones, between the level and that band's edge. They're given where they lie in the gap and both charges keep the carrier on the defect, and don't show that it glows. A width is at half height, for a Gaussian. It takes one vibration along the line for all those in the cell, and so is narrower than they would give wherever soft and stiff ones both take part. A cross-section is for direct capture by many phonons alone, into one final structure, and is the coefficient over √(3kT/m), with the density-of-states mass. It leaves out capture through excited or hydrogen-like states, other vibrations, Auger capture and light, so a real one can be far larger. The carrier is taken to be in its band, though many oxides trap holes by themselves. A host's atom between the sites, with an empty site beside it, has sometimes just swung aside by about 1 Å, with its bonds whole. A small v is a vacancy.", "notes_with_values_in_HSE06_unless_they_name_another_method": ["Some of these results are doubtful; see the notes after them."], "band_gap_eV": {"HSE06": 1.35, "DD-r²SCAN": 1.35, "HISS": 1.72, "r²SCAN": 0.96}, "level_above_valence_band_eV": {"HSE06": 1.03, "DD-r²SCAN": 1.04, "HISS": 1.11, "r²SCAN": 0.88}, "distance_between_the_minima_u½Å": {"HSE06": 1.32, "DD-r²SCAN": 1.29, "HISS": 1.35, "r²SCAN": 1.25}, "longest_move_of_an_atom_Å": {"HSE06": 0.04, "DD-r²SCAN": 0.03, "HISS": 0.04, "r²SCAN": 0.03}, "part_of_each_relaxation_energy_from_ions_beyond_the_cell_eV": 0.01, "states": [{"charge": 1, "net_spin_μB": 0, "structure_in_HSE06": "One Zr lies on a 4-fold site of Ga, with 4 As at 2.59 Å.", "relaxation_energy_eV": {"HSE06": 0.09, "DD-r²SCAN": 0.09, "HISS": 0.1, "r²SCAN": 0.08}, "phonon_energy_meV": {"HSE06": 19, "DD-r²SCAN": 19, "HISS": 20, "r²SCAN": 18}, "Huang_Rhys_factor": {"HSE06": 4.4, "DD-r²SCAN": 4.2, "HISS": 4.9, "r²SCAN": 3.9}}, {"charge": 0, "net_spin_μB": 1, "structure_in_HSE06": "One Zr lies on a 4-fold site of Ga, with 4 As at 2.61 Å.", "relaxation_energy_eV": {"HSE06": 0.09, "DD-r²SCAN": 0.09, "HISS": 0.1, "r²SCAN": 0.08}, "phonon_energy_meV": {"HSE06": 19, "DD-r²SCAN": 19, "HISS": 20, "r²SCAN": 18}, "Huang_Rhys_factor": {"HSE06": 4.3, "DD-r²SCAN": 4.1, "HISS": 4.8, "r²SCAN": 3.8}}], "electron_capture": {"reaction": "Zr_Ga(+1) + e⁻ → Zr_Ga(0)", "centre": "attractive", "energy_released_eV": {"HSE06": 0.32, "DD-r²SCAN": 0.31, "HISS": 0.61, "r²SCAN": 0.08}, "barrier_rests_on_an_extended_curve_in": "HISS and r²SCAN", "barrier_on_the_curves_eV": {"HSE06": 0.16, "DD-r²SCAN": 0.15, "HISS": 0.64, "r²SCAN": 0.0}, "Marcus's_barrier_eV": {"HSE06": 0.15, "DD-r²SCAN": 0.14, "HISS": 0.61, "r²SCAN": 0.0}, "emitted_light_eV": {"HSE06": 0.23, "DD-r²SCAN": 0.22, "HISS": 0.51}, "its_width_at_0_K_eV": {"HSE06": 0.1, "DD-r²SCAN": 0.1, "HISS": 0.11}, "absorbed_light_that_frees_the_carrier_eV": {"HSE06": 0.41, "DD-r²SCAN": 0.39, "HISS": 0.71, "r²SCAN": 0.16}, "doubts_on_the_cross_section": "In HSE06 the capture releases over three times its relaxation energy, where one vibration gives far too little, and other routes usually take over. The coupling along the line is very weak, as it is where symmetry forbids it, so other vibrations, or a band just past the edge, may carry the capture. With the coupling at Zr_Ga(+1) instead, HSE06 gives 5.5e-20 cm². An attractive centre often captures much faster through its hydrogen-like states.", "direct_multiphonon_cross_section_at_300_K_cm²": {"HSE06": 1.9e-22, "DD-r²SCAN": 2.6e-22, "HISS": "under 1e-24", "r²SCAN": 6.4e-21}, "in_HSE06": {"coupling_eV_per_u½Å": 0.0, "coupling_taken_at": "Zr_Ga(0)", "Sommerfeld_factor_at_300_K": 3.2, "coefficient_at_300_K_cm³_per_s": 9.2e-15, "cross_section_cm²": {"150 K": 4.7e-23, "450 K": 4.5e-22}, "its_activation_energy_near_300_K_eV": 0.06}}, "hole_capture": {"reaction": "Zr_Ga(0) + h⁺ → Zr_Ga(+1)", "centre": "neutral", "energy_released_eV": {"HSE06": 1.03, "DD-r²SCAN": 1.04, "HISS": 1.11, "r²SCAN": 0.88}, "barrier_on_the_curves_eV": {"HSE06": "over 2.5", "DD-r²SCAN": "over 2.5", "HISS": "over 2.5", "r²SCAN": 2.21}, "Marcus's_barrier_eV": {"HSE06": "over 2.5", "DD-r²SCAN": "over 2.5", "HISS": 2.41, "r²SCAN": 2.1}, "emitted_light_eV": {"HSE06": 0.94, "DD-r²SCAN": 0.96, "HISS": 1.0, "r²SCAN": 0.8}, "its_width_at_0_K_eV": {"HSE06": 0.1, "DD-r²SCAN": 0.1, "HISS": 0.11, "r²SCAN": 0.1}, "absorbed_light_that_frees_the_carrier_eV": {"HSE06": 1.12, "DD-r²SCAN": 1.13, "HISS": 1.21, "r²SCAN": 0.95}, "doubts_on_the_cross_section": "In HSE06 the capture releases over three times its relaxation energy, where one vibration gives far too little, and other routes usually take over. The coupling along the line is very weak, as it is where symmetry forbids it, so other vibrations, or a band just past the edge, may carry the capture. The coupling is that of one of several orbitals of nearly the same energy, so the carrier's own may differ.", "direct_multiphonon_cross_section_at_300_K_cm²": {"HSE06": "under 1e-24", "DD-r²SCAN": "under 1e-24", "HISS": "under 1e-24", "r²SCAN": "under 1e-24"}, "in_HSE06": {"coupling_eV_per_u½Å": 0.0007, "coupling_taken_at": "Zr_Ga(+1)", "Sommerfeld_factor_at_300_K": 1.0}}, "agreement_between_methods": {"the_level_lies": {"in the gap's upper half": "HSE06, DD-r²SCAN, HISS and r²SCAN"}, "the_lower_barrier_on_the_curves_is": {"the electron's": "HSE06, DD-r²SCAN, HISS and r²SCAN"}, "the_electron's_capture_is": {"inverted": "HSE06, DD-r²SCAN, HISS and r²SCAN"}, "the_hole's_capture_is": {"inverted": "HSE06, DD-r²SCAN, HISS and r²SCAN"}, "range_of_λ_among_the_hybrids_as_percent_of_its_mean": 20}, "atoms_in_HSE06": {"orbital_that_takes_the_carrier": "By Löwdin's projections at x = 0.5 and one k-point, which can make like atoms differ, it has 73% on Zr1 (mostly d), and 2% on the half of the atoms that is furthest from the defect.", "bonds_and_near_distances_that_change_most_Å_from_+1_to_0": ["Ga8–As4 2.477 → 2.443", "Ga1–As2 2.478 → 2.444", "Ga7–As4 2.478 → 2.444", "Ga3–As3 2.478 → 2.444", "As1–Ga4 2.475 → 2.442", "As1–Ga6 2.475 → 2.443"], "columns": "atom | place at x = 0, in Å from the defect's middle | move to x = 1, in Å | moments at x = 0 and 1, in μB | Bader charges likewise", "nearest_atoms": ["Zr1 | 0.00 0.00 0.00 | -0.01 0.01 0.00 | 0.00 0.68 | 1.80 1.61", "As1 | 1.49 -1.49 -1.51 | 0.00 0.00 -0.02 | 0.00 0.03 | -1.03 -1.01", "As2 | 1.49 1.51 1.49 | 0.01 0.00 0.02 | 0.00 0.03 | -1.03 -1.01", "As3 | -1.51 -1.49 1.49 | 0.00 -0.01 0.02 | 0.00 0.03 | -1.03 -1.01", "As4 | -1.50 1.50 -1.50 | -0.01 0.01 -0.03 | 0.00 0.03 | -1.03 -1.02", "Ga1 | 2.87 -0.01 2.87 | -0.01 0.03 0.00 | 0.00 0.01 | 0.81 0.81", "Ga2 | 2.87 -2.87 0.01 | -0.02 0.02 -0.02 | 0.00 0.00 | 0.81 0.81", "Ga3 | 0.01 -2.87 2.87 | -0.03 0.01 0.00 | 0.00 0.01 | 0.81 0.81", "Ga4 | 2.87 0.03 -2.89 | -0.01 -0.03 0.00 | 0.00 0.01 | 0.81 0.81", "Ga5 | 2.87 2.89 -0.03 | -0.02 -0.02 0.02 | 0.00 0.00 | 0.81 0.81", "Ga6 | -0.04 -2.87 -2.89 | 0.03 0.01 0.00 | 0.00 0.01 | 0.81 0.81", "Ga7 | 0.01 2.89 -2.89 | -0.03 -0.01 -0.01 | 0.00 0.01 | 0.81 0.81", "Ga8 | -2.89 -0.01 -2.89 | 0.01 0.03 -0.01 | 0.00 0.01 | 0.81 0.81"]}, "curves_in_HSE06": {"columns": "x | Q in u½Å | the cell's energy in eV above its own minimum, of Zr_Ga(+1) | of Zr_Ga(0). Brackets mark a point that the curve leaves out, as one charge's electrons are changing their state there or before it, and a dash one that wasn't obtained.", "points": ["-6.36 | -8.38 | 2.587 | –", "-4.59 | -6.05 | 1.388 | –", "-2.95 | -3.88 | 0.589 | (1.007)", "-1.39 | -1.83 | 0.135 | 0.402", "0.00 | 0.00 | 0.000 | 0.072", "0.25 | 0.33 | 0.004 | 0.041", "0.50 | 0.66 | 0.018 | 0.018", "0.75 | 0.99 | 0.041 | 0.005", "1.00 | 1.32 | 0.073 | 0.000", "2.38 | 3.14 | 0.424 | 0.146", "3.78 | 4.99 | 1.103 | 0.612", "5.16 | 6.80 | 2.110 | 1.413", "6.57 | 8.65 | 3.518 | 2.615"]}, "host_crystal": {"primitive_cell_Å": ["2.8340 -2.8341 0.0000", "-2.8340 0.0000 -2.8340", "2.8340 2.8341 0.0000"], "supercell_matrix": [[3, 6, 3], [3, 0, 3], [3, 0, -3]], "nearest_image_Å": 17, "means_over_directions_in_r²SCAN": {"optical_permittivity": 11.67, "static_permittivity": 13.6, "mean_longitudinal_optical_phonon_meV": 36}, "masses_of_one_band_and_valley_in_HSE06": {"electron": {"density_of_states": 0.061, "harmonic_mean": 0.061}, "hole": {"density_of_states": 0.58, "harmonic_mean": 0.13}}}, "notes_on_the_results": {"notes_with_values_in_HSE06_unless_they_name_another_method": ["In this host bonds that should be equal can come out slightly unequal. "]}, "run_times": ["HSE06 relaxation and search for lower electronic states in our DFT code, 3 runs (216 atoms): 27 to 84 s each on one H100.", "HSE06 in our DFT code: both charges' relaxations, the points of both curves, and the searches for lower electronic states (216 atoms): 424 s on one H100.", "HSE06 relaxation of the perfect supercell, and band edges in the primitive cell, in our DFT code (216 atoms): 13 s on one H200.", "HSE06 electron–phonon couplings with the band edges in our DFT code (216 atoms): 234 s on one H100.", "DD-r²SCAN in our DFT code: both charges' relaxations, the points of both curves, and the searches for lower electronic states (216 atoms): 477 s on one H100.", "DD-r²SCAN relaxation of the perfect supercell, and band edges in the primitive cell, in our DFT code (216 atoms): 17 s on one H100.", "HISS in our DFT code: both charges' relaxations, the points of both curves, and the searches for lower electronic states (216 atoms): 451 s on one H100.", "HISS relaxation of the perfect supercell, and band edges in the primitive cell, in our DFT code (216 atoms): 24 s on one H100.", "r²SCAN in our DFT code: both charges' relaxations, the points of both curves, and the searches for lower electronic states (216 atoms): 3,046 s on 32 vCPUs (AMD EPYC 9755).", "r²SCAN relaxation of the perfect supercell, and band edges in the primitive cell, in our DFT code (216 atoms): 34 s on 32 vCPUs (AMD EPYC)."]}